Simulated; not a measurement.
{"material": "amorphous SiO₂/largely crystalline HfO₂ with an oxide layer of 75% Ta and 25% Sc", "family": "dipole layers between amorphous silica and largely crystalline hafnia", "design": {"dopant": "Sc", "codopant": "Ta", "share": 75}, "added_cations_1e14_per_cm2": {"Sc": 1.81, "Ta": 5.44}, "method": "Learned potentials made this structure. NEP89 quenched the two films, and PET-MAD relaxed them, and then, with every mass set to 25 u, melted the middle of the stack at 5000 K, held it at 3200 K for 4.5 ps, cooled it to 1400 K in 9 ps and then to 100 K, and relaxed it. r²SCAN at 500 eV (PAW, Γ point, dipole correction) then relaxed it for up to 12 steps, towards 0.12 eV/Å. Atoms tagged 0 stayed where the potentials put them, and those tagged 2 moved as one body. The undoped stacks' and crystalline oxides' values were calculated beforehand in the DFT code, with the same PAW files. A threshold shift is the vacuum step of a blank, which is the same stack with a layer of HfO₂, less this stack's.", "check_against_measurements": "This method missed its check: for six elements, differences between mean shifts were 0.32 V off, where 0.25 was allowed and predicting no change gives 0.44. That supports a large change's direction, and not its size. The other quantities are unchecked. Measured with Sc alone, in other stacks: −0.05 V for a whole film of its oxide, with fixed charge taken out (Adachi et al., ECS Transactions 11(4), 157, 2007).", "limits": "There is no silicon channel, gate metal or fixed charge, and the layer was put at the interface by hand. The potentials have no explicit long-range electrostatics. PET-MAD's energies favour large dipoles more than r²SCAN's do, so it probably exaggerates differences between layers. The slab's free faces can set its gap. The melt's height is fixed by an assumed volume for each oxide, which the added thickness mostly repeats.", "note": "This is one small glass. Its step scatters from glass to glass by 0.6 to 1.2 V, depending on the layer, so only the mean of many is a prediction. A state's shares are as the DFT code divides it among the atoms, and another division would give other shares.", "zero_of_the_shifts": "The blank only adds HfO₂ to HfO₂, which should shift nothing, yet its vacuum step lies 0.26 ± 0.05 V from that of the stack with no layer, for an unknown cause. So the zero of these shifts is unsure by about that much, and those from the blank were mostly more negative than the measured ones. This layer's mean shift is negative from the blank and positive from the stack with no layer, so the calculation doesn't show which way it moves a threshold.", "threshold_shift_of_all_cells_V": {"mean": -0.075, "standard_error": 0.071, "cells": 124, "mean_from_the_stack_with_no_layer": 0.193}, "r2SCAN": {"vacuum_step_hafnia_less_silica_eV": -0.663, "slab_gap_eV": 3.75, "highest_filled_state_shares": {"Si": 0.0, "O": 0.95, "Hf": 0.05, "Ta": 0.0, "Sc": 0.0}, "lowest_empty_state_shares": {"Si": 0.02, "O": 0.35, "Hf": 0.0, "Ta": 0.59, "Sc": 0.03}, "threshold_shift_V": -1.178, "largest_force_left_eV_per_angstrom": 0.303, "dopants": {"Sc": {"effective_coordination_number": 5.33, "oxygen_bond_angstrom": 2.064, "share_of_its_oxygens_on_Si": 0.0, "share_of_its_oxygens_on_Hf": 0.4}, "Ta": {"effective_coordination_number": 4.51, "oxygen_bond_angstrom": 1.907, "share_of_its_oxygens_on_Si": 0.35, "share_of_its_oxygens_on_Hf": 0.22}}, "Si_O_Si_bridges": 44, "oxygens_on_one_Si": 8, "O_O_bonds": 0}, "structure_from_the_learned_potentials": {"cell_angstrom": [10.5, 10.5, 30.0], "elements": "Si O O O O Si Si O O O Si O Si O O Si Si O Si Si O O O O O O O Si O O Si O O O O O O O Si O Si Si O O Si O Si O O O O Si O O O O Si O O O Si O O Si O O Si O O Si Si Si O O O O Hf O O Hf Hf O O O O O Hf O O O O O Hf O O O Hf O O O O O O Hf O O Hf Hf Hf O O O O O Hf O O Hf Hf Hf O O Hf O O Hf O O O O Hf Hf O O Hf O Hf O Hf Hf O Hf Hf O O O O O Ta O O O Ta Ta O O Sc O O Ta O Sc Ta Ta O O O O O O", "tags": "11111010010010001101010101001101001111001001101010010010000111100101101111211121121112111212112221221111212212122111111222222121212211222212222211111111111111111111111111", "positions_angstrom": [[6.249, 4.669, 11.266], [6.518, 1.212, 10.692], [3.79, 6.563, 9.958], [10.077, 1.864, 13.596], [0.425, 9.893, 17.361], [1.683, 9.349, 6.111], [9.255, 6.677, 9.788], [3.358, 4.165, 8.707], [4.925, 0.256, 5.869], [8.626, 7.869, 10.65], [9.61, 0.079, 6.296], [5.833, 0.377, 8.336], [3.836, 3.157, 11.485], [0.012, 7.313, 8.988], [5.95, 8.423, 5.539], [5.747, 9.278, 8.606], [7.721, 2.215, 10.174], [2.966, 4.132, 12.423], [7.364, 8.308, 6.384], [5.866, 8.722, 13.126], [2.105, 6.207, 7.955], [0.507, 4.867, 12.846], [8.967, 1.576, 6.118], [0.138, 1.858, 16.266], [4.511, 8.769, 7.66], [5.568, 8.633, 10.048], [7.072, 8.589, 7.967], [4.584, 9.181, 6.066], [8.925, 1.871, 11.232], [8.589, 0.1, 15.832], [1.116, 0.447, 8.416], [4.859, 4.11, 10.712], [8.209, 4.13, 6.808], [3.106, 8.949, 5.388], [7.087, 8.108, 17.339], [2.436, 9.387, 12.191], [4.061, 0.163, 10.792], [8.798, 7.816, 15.226], [8.014, 2.541, 7.04], [8.266, 6.064, 8.708], [8.698, 7.928, 12.255], [0.682, 6.831, 7.583], [0.907, 7.991, 6.505], [8.717, 6.455, 12.942], [5.281, 0.785, 11.678], [1.533, 2.036, 8.401], [8.786, 2.292, 12.797], [8.243, 2.182, 8.612], [1.662, 5.208, 10.482], [2.145, 10.183, 7.423], [6.48, 2.259, 6.632], [2.484, 0.19, 11.243], [10.131, 0.107, 7.853], [10.202, 5.732, 6.927], [4.689, 2.128, 12.379], [7.892, 6.78, 6.214], [8.597, 5.654, 7.158], [3.987, 2.076, 7.441], [8.492, 9.428, 5.976], [9.578, 5.431, 10.779], [1.873, 5.27, 12.102], [4.911, 7.715, 12.276], [7.345, 3.756, 10.508], [5.31, 1.259, 7.073], [0.48, 10.253, 5.417], [3.129, 2.327, 10.268], [3.064, 2.584, 8.639], [1.453, 0.022, 9.976], [6.308, 6.197, 10.752], [2.675, 5.5, 9.274], [5.055, 7.243, 10.718], [9.516, 5.183, 12.371], [3.716, 4.775, 16.832], [5.176, 3.097, 15.036], [1.972, 9.237, 22.798], [7.373, 2.04, 13.527], [7.116, 9.252, 19.12], [5.305, 8.118, 19.035], [8.971, 9.237, 22.797], [3.769, 9.263, 19.561], [2.042, 6.579, 20.475], [3.722, 8.91, 24.611], [2.141, 8.038, 18.983], [1.923, 5.044, 19.036], [0.134, 0.111, 20.754], [1.968, 1.264, 22.597], [0.127, 4.066, 19.385], [0.23, 5.347, 20.979], [3.799, 5.319, 20.809], [5.471, 3.985, 22.797], [7.262, 2.67, 20.75], [8.972, 3.988, 22.8], [5.459, 6.706, 20.494], [3.378, 2.439, 17.572], [3.721, 1.218, 24.551], [0.22, 6.47, 24.561], [3.723, 10.349, 23.08], [7.218, 5.358, 20.964], [7.222, 6.468, 24.556], [1.973, 3.988, 22.795], [0.342, 7.779, 20.754], [7.28, 0.093, 20.886], [1.942, 3.382, 14.741], [5.438, 1.54, 20.402], [0.224, 3.659, 24.61], [3.709, 7.846, 20.976], [5.471, 7.764, 24.187], [0.22, 10.351, 23.081], [7.25, 4.152, 19.336], [7.22, 3.659, 24.612], [0.066, 2.694, 20.886], [0.221, 8.912, 24.61], [8.969, 1.265, 22.6], [5.407, 0.085, 19.028], [3.914, 4.152, 18.857], [5.664, 2.931, 18.867], [8.408, 0.496, 18.557], [8.869, 1.464, 20.418], [9.016, 6.849, 20.489], [8.971, 7.765, 24.187], [8.973, 6.516, 22.603], [3.723, 6.468, 24.559], [5.471, 2.513, 24.186], [5.469, 1.264, 22.6], [0.221, 1.218, 24.553], [1.879, 1.562, 20.488], [7.22, 8.91, 24.611], [3.746, 0.179, 21.029], [5.469, 6.512, 22.603], [10.142, 8.56, 12.6], [8.972, 2.513, 24.186], [1.97, 7.766, 24.19], [8.925, 2.909, 18.715], [7.212, 7.861, 20.633], [0.222, 5.103, 23.088], [5.472, 9.235, 22.794], [3.722, 5.102, 23.085], [7.222, 1.217, 24.557], [0.454, 9.201, 19.27], [7.222, 5.1, 23.085], [1.97, 6.516, 22.606], [1.972, 2.513, 24.182], [7.223, 10.351, 23.083], [3.721, 3.659, 24.61], [7.438, 8.741, 12.741], [2.165, 6.76, 12.615], [2.738, 1.178, 15.504], [2.201, 0.092, 19.066], [1.37, 1.568, 14.147], [8.996, 5.418, 19.024], [7.028, 5.41, 15.446], [5.617, 5.405, 18.906], [8.889, 1.54, 16.881], [1.345, 8.343, 13.341], [8.712, 3.938, 12.995], [6.252, 4.578, 12.882], [10.173, 9.243, 15.684], [3.589, 2.639, 20.331], [2.068, 1.347, 12.39], [3.466, 3.23, 15.868], [7.832, 2.881, 16.046], [1.738, 1.083, 17.322], [7.151, 7.32, 15.72], [6.84, 3.682, 14.518], [1.154, 2.404, 18.739], [5.834, 8.213, 14.665], [0.911, 10.19, 14.31], [5.502, 10.269, 12.904], [9.091, 8.429, 19.09], [1.083, 7.819, 15.063]]}, "structure_after_r2SCAN": {"cell_angstrom": [10.5, 10.5, 30.0], "elements": "Si O O O O Si Si O O O Si O Si O O Si Si O Si Si O O O O O O O Si O O Si O O O O O O O Si O Si Si O O Si O Si O O O O Si O O O O Si O O O Si O O Si O O Si O O Si Si Si O O O O Hf O O Hf Hf O O O O O Hf O O O O O Hf O O O Hf O O O O O O Hf O O Hf Hf Hf O O O O O Hf O O Hf Hf Hf O O Hf O O Hf O O O O Hf Hf O O Hf O Hf O Hf Hf O Hf Hf O O O O O Ta O O O Ta Ta O O Sc O O Ta O Sc Ta Ta O O O O O O", "tags": "11111010010010001101010101001101001111001001101010010010000111100101101111211121121112111212112221221111212212122111111222222121212211222212222211111111111111111111111111", "positions_angstrom": [[6.13, 4.536, 11.433], [6.492, 0.996, 10.719], [3.816, 6.563, 9.901], [10.113, 1.482, 13.485], [0.427, 9.252, 17.359], [1.683, 9.349, 6.111], [9.263, 6.654, 9.782], [3.358, 4.165, 8.707], [4.925, 0.256, 5.869], [8.614, 7.826, 10.659], [9.61, 0.079, 6.296], [5.833, 0.377, 8.336], [3.692, 2.967, 11.555], [0.012, 7.313, 8.988], [5.95, 8.423, 5.539], [5.747, 9.278, 8.606], [7.628, 2.08, 10.158], [2.456, 3.634, 12.363], [7.364, 8.308, 6.384], [5.952, 8.614, 13.177], [2.105, 6.207, 7.955], [0.46, 5.369, 12.899], [8.967, 1.576, 6.118], [0.137, 1.189, 16.216], [4.511, 8.769, 7.66], [5.63, 8.545, 10.018], [7.072, 8.589, 7.967], [4.584, 9.181, 6.066], [8.906, 1.749, 11.116], [8.545, -0.486, 15.835], [1.116, 0.447, 8.416], [4.568, 4.246, 11.149], [8.209, 4.13, 6.808], [3.106, 8.949, 5.388], [7.124, 7.591, 17.298], [2.242, 8.934, 11.98], [4.023, -0.075, 10.872], [8.892, 7.235, 15.229], [8.014, 2.541, 7.04], [8.266, 6.064, 8.708], [8.645, 7.756, 12.264], [0.682, 6.831, 7.583], [0.907, 7.991, 6.505], [8.387, 6.236, 12.803], [5.242, 0.61, 11.718], [1.533, 2.036, 8.401], [8.89, 2.105, 12.699], [8.243, 2.182, 8.612], [1.68, 5.225, 10.506], [2.145, 10.183, 7.423], [6.48, 2.259, 6.632], [2.434, -0.159, 11.244], [10.131, 0.107, 7.853], [10.202, 5.732, 6.927], [4.648, 1.976, 12.381], [7.892, 6.78, 6.214], [8.597, 5.654, 7.158], [3.987, 2.076, 7.441], [8.492, 9.428, 5.976], [9.58, 5.358, 10.719], [1.894, 5.137, 12.126], [5.006, 7.673, 12.26], [7.047, 3.549, 10.521], [5.31, 1.259, 7.073], [0.48, 10.253, 5.417], [3.299, 2.19, 10.191], [3.064, 2.584, 8.639], [1.444, -0.053, 9.945], [6.274, 6.032, 10.818], [2.675, 5.5, 9.274], [5.093, 7.165, 10.708], [9.46, 5.132, 12.313], [3.726, 4.166, 16.942], [5.169, 2.607, 15.061], [2.018, 8.482, 22.827], [7.486, 1.846, 13.446], [7.172, 8.546, 19.176], [5.384, 7.39, 19.067], [9.016, 8.482, 22.826], [3.818, 8.523, 19.564], [2.077, 5.857, 20.507], [3.768, 8.156, 24.64], [2.178, 7.302, 18.985], [1.958, 4.3, 19.099], [0.186, -0.631, 20.752], [2.014, 0.509, 22.626], [0.165, 3.348, 19.429], [0.268, 4.626, 21.013], [3.848, 4.581, 20.845], [5.517, 3.23, 22.826], [7.323, 1.934, 20.777], [9.018, 3.234, 22.829], [5.52, 5.981, 20.532], [3.403, 1.795, 17.608], [3.767, 0.463, 24.58], [0.266, 5.715, 24.59], [3.769, 9.595, 23.109], [7.259, 4.625, 20.999], [7.268, 5.714, 24.585], [2.018, 3.234, 22.824], [0.398, 7.069, 20.772], [7.34, -0.642, 20.913], [1.928, 2.887, 14.831], [5.474, 0.804, 20.441], [0.27, 2.904, 24.639], [3.751, 7.109, 20.977], [5.517, 7.01, 24.216], [0.266, 9.597, 23.11], [7.289, 3.429, 19.382], [7.266, 2.904, 24.641], [0.114, 1.964, 20.924], [0.266, 8.158, 24.639], [9.015, 0.51, 22.629], [5.453, -0.631, 19.066], [3.958, 3.444, 18.94], [5.693, 2.202, 18.934], [8.439, -0.194, 18.566], [8.919, 0.734, 20.452], [9.071, 6.129, 20.53], [9.016, 7.01, 24.216], [9.018, 5.761, 22.632], [3.769, 5.714, 24.588], [5.517, 1.758, 24.215], [5.515, 0.509, 22.629], [0.267, 0.464, 24.582], [1.916, 0.806, 20.516], [7.265, 8.155, 24.64], [3.776, -0.575, 21.045], [5.515, 5.757, 22.632], [10.165, 8.046, 12.69], [9.017, 1.759, 24.215], [2.016, 7.011, 24.219], [8.973, 2.196, 18.725], [7.27, 7.133, 20.674], [0.268, 4.349, 23.116], [5.518, 8.48, 22.824], [3.768, 4.348, 23.114], [7.268, 0.463, 24.586], [0.497, 8.469, 19.26], [7.268, 4.346, 23.114], [2.016, 5.761, 22.635], [2.017, 1.759, 24.212], [7.268, 9.597, 23.112], [3.767, 2.905, 24.639], [7.534, 8.738, 12.799], [2.662, 6.409, 12.735], [2.755, 0.655, 15.491], [2.261, -0.63, 19.044], [1.345, 1.085, 14.19], [9.036, 4.696, 19.076], [7.049, 4.942, 15.553], [5.668, 4.677, 18.954], [8.887, 0.931, 16.907], [1.42, 7.822, 13.327], [8.994, 3.722, 12.874], [6.37, 4.3, 13.021], [10.198, 8.725, 15.638], [3.612, 1.891, 20.364], [2.106, 0.941, 12.441], [3.458, 2.66, 15.938], [7.827, 2.307, 16.088], [1.777, 0.415, 17.342], [7.194, 6.863, 15.669], [6.824, 3.243, 14.629], [1.158, 1.654, 18.763], [5.957, 7.922, 14.647], [0.946, 9.696, 14.247], [5.5, 10.153, 13.0], [9.137, 7.698, 19.109], [1.22, 7.385, 15.069]]}, "run_times": ["melt and quench of 2 cells with the learned potential PET-MAD, 64 runs (170 atoms): 2,195 to 5,505 s each on 4 vCPUs (AMD EPYC, Intel Xeon).", "r²SCAN relaxation, 126 runs (170 atoms): 146 to 971 s each on 16 vCPUs (AMD EPYC, Intel Xeon).", "HSE06 single point, 4 runs (170 atoms): 446 to 531 s each on 16 vCPUs (AMD EPYC)."]}